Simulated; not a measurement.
{"formula": "K3Na3NiF8", "space_group": "R-3m", "property": "relaxed structure and formation energy", "method": {"name": "r²SCAN+U (U = 2.4 eV on Ni)", "program": "dft", "known_error": "On oxides and halides with a U in our tests, it missed measured formation enthalpies by 0.03 eV per atom and volumes by 1% on average. Its competing phases and elements may have used any of our builds. Put on one zero, their energies agreed within 0.13 meV per atom in nine of ten, but about one magnetic run in fifty ended in another state."}, "notes": ["A learned potential took the relaxation's first steps, and DFT finished it. No distortion of lower symmetry was looked for, except any that an order of spins or orbitals brings, so the crystal may be unstable against one.", "The hull is built from a list of measured and predicted phases of these elements, in the same method. Most of those were relaxed by a learned potential and then loosely by DFT, which in a few left the potential's cell as it was.", "The energies of the metals with a U, and of O₂, F₂ and Cl₂, each have a shift that is fitted to measured formation enthalpies.", "In our tests on fluorides of Cr and Co, the method favoured the metal's higher valence by about 0.2 eV per metal atom, which bears on the energy above the hull.", "A label such as F1 counts that element's sites, in the structure's order.", "The formation energy is relative to bcc K, bcc Na, Ni's fitted energy and F₂'s fitted energy.", "Our list of phases has no other structure of this formula, so none was compared.", "In our tests on five chlorides and bromides, the gap in r²SCAN with a U was up to 1.5 eV too narrow. We have tested no fluoride, whose gap may be several eV too narrow.", "r²SCAN+U can choose the wrong magnetic order, or give one to a crystal that really has none."], "caution": "Some of these results are doubtful; see the notes after them.", "values": {"formation_energy_eV_per_atom": -2.817, "energy_above_hull_meV_per_atom": 50, "band_gap_eV": 5.38, "gap_is_direct": true, "least_direct_gap_eV": 5.38, "density_g_per_cm3": 2.84, "volume_Å3_per_atom": 15.45, "magnetic_order": "ferromagnetic", "kind_of_order_is_decided_in_this_method": false, "net_moment_μB_per_formula_unit": 2.0, "dimensions_of_bonding": 3, "is_polar": false, "nearest_neighbours_Å": {"Ni–F": 2.04, "Na–F": 2.31, "K–F": 2.59}, "neighbours": {"K": "6 F (2 at 2.59 and 4 at 2.60 Å) [KF₆ octahedron, angles 69 to 111°]", "Na": "6 F (2 at 2.31 and 4 at 2.35 Å) [NaF₆ octahedron, angles 74 to 106°]", "Ni": "6 F at 2.04 Å [NiF₆ octahedron]", "F1": "3 Na at 2.31 Å and 3 K at 2.59 Å", "F2": "1 Ni at 2.04 Å, 2 Na at 2.35 Å and 2 K at 2.60 Å"}, "shortest_distances_of_other_pairs_Å": {"K–K": 3.35, "Na–Na": 3.35, "Na–Ni": 3.35, "K–Na": 3.55, "K–Ni": 3.55}, "lowest_mixture_of_other_formulas": [{"formula": "K2NiF4", "space_group": "I4/mmm", "share_of_atoms": 0.467, "formation_energy_eV_per_atom": -2.765, "structure_is_from": "the Materials Project"}, {"formula": "NaF", "space_group": "Fm-3m", "share_of_atoms": 0.4, "formation_energy_eV_per_atom": -2.962, "structure_is_from": "the Materials Project"}, {"formula": "KF", "space_group": "Fm-3m", "share_of_atoms": 0.133, "formation_energy_eV_per_atom": -2.939, "structure_is_from": "the Materials Project"}], "energy_above_that_mixture_meV_per_atom": 50}, "structure": {"cell": {"a": 6.708, "c": 17.841}, "sites": [["K", "9d", 0.5, 0, 0.5], ["Na", "9e", 0.5, 0, 0], ["Ni", "3a", 0, 0, 0], ["F", "6c", 0, 0, 0.2627], ["F", "18h", 0.1463, 0.8537, 0.0631]], "relaxed_in": "r²SCAN+U (U = 2.4 eV on Ni)", "before_relaxation": {"source": "a calculated one from the Alexandria database", "space_group": "R-3m", "cell": {"a": 6.845, "c": 18.029}, "sites": [["K", "9d", 0.5, 0, 0.5], ["Na", "9e", 0.5, 0, 0], ["Ni", "3a", 0, 0, 0], ["F", "6c", 0, 0, 0.262], ["F", "18h", 0.1455, 0.8545, 0.0634]]}}, "notes_on_the_results": {"notes": ["Another state ties with parallel spins, which are shown by convention.", "The lowest orders that were compared lie within 1 meV per magnetic atom of each other, so in this method the crystal would order only below about 10 K, if at all, unless other pairs of spins couple more strongly.", "Through its 6 F, Na shares edges with 4 Na and 2 Ni. Through its 6 F, Ni shares edges with 6 Na. That count leaves out K.", "The magnetic order is undecided, since the lowest states are too close to rank with confidence.", "Occupations of the d shells' natural orbitals, out of 1 for each spin, with U = 2.4 eV on Ni: Ni, majority 1.00 × 5 and minority 1.00 × 3, 0.10 × 2.", "The band gap is direct, at the zone-boundary point k = (0, 0.5, 1). Both edges of the gap belong to the minority spin. Here k is in the reciprocal axes of the conventional cell."]}, "run_times": {"relaxation_and_ground_state": ["The learned potential PET-OMat, first guess at the structure, which DFT may not use (15 atoms): 5 s on 4 vCPUs (AMD EPYC).", "r²SCAN+U single point, 7 runs: from 6 s (15 atoms, 3×3×3 k-mesh, light settings) to 25 s (30 atoms, 16 k-points, spin-polarised, light settings) on 4 vCPUs (Intel Xeon), summing to 1.7 min.", "r²SCAN+U single point, 3 runs (spin-polarised): from 8 s (15 atoms, 6×6×6 k-mesh) to 40 s (30 atoms, 108 k-points) on 16 vCPUs (Intel Xeon), summing to 57 s.", "r²SCAN+U relaxation (15 atoms, 50 k-points, spin-polarised, 6 steps): 12 s on 16 vCPUs (AMD EPYC).", "r²SCAN+U single point with band energies, 2 runs (15 atoms, 6×6×6 k-mesh, spin-polarised): 15 s (bands at 8 k-points) and 17 s (bands at 32 k-points) on 16 vCPUs (Intel Xeon).", "Together these used 34 vCPU-minutes."]}}